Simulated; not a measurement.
{"formula": "TiV2Se4S2", "space_group": "P3m1", "property": "magnetic moments under pressure", "method": {"name": "r²SCAN+rVV10, from cells of slightly less and more volume with the shape and atoms relaxed, at 0 K", "program": "dft", "known_error": "In our tests of r²SCAN on three strongly magnetic metals, the net moment's fall with pressure was within 12% of the measured one in two of them, but three times too small in YFe₂, and in 29 crystals whose d ln m/d ln V was 1 or more, another meta-GGA found no magnetic order in half, and typically differed by a factor of two in the rest."}, "notes": ["Its molecules, chains or layers are only weakly bound to one another, so the modulus, and any slope per GPa, is rough.", "The remaining notes are on the crystal's structure and ground state.", "r²SCAN+rVV10 can give a metal moments that are too large, or that the real one lacks, and can choose the wrong order."], "caution": "Some of these results are doubtful; see the notes after them.", "structure": {"cell": {"a": 3.333, "c": 19.4}, "sites": [["Ti", "1a", 0, 0, 0], ["V", "1a", 0, 0, 0.3478], ["V", "1b", "1/3", "2/3", 0.6776], ["Se", "1a", 0, 0, 0.5962], ["Se", "1a", 0, 0, 0.7592], ["Se", "1b", "1/3", "2/3", 0.2663], ["Se", "1b", "1/3", "2/3", 0.4293], ["S", "1b", "1/3", "2/3", 0.077], ["S", "1b", "1/3", "2/3", 0.9226]], "relaxed_in": "r²SCAN+rVV10", "starting_structure": "a calculated one from the Alexandria database"}, "values": {"log_moment_slope_with_log_volume": 0.35, "hydrostatic_bulk_modulus_GPa": 30.7}, "ground_state": {"method": "r²SCAN+rVV10", "program": "dft", "energy_above_hull_meV_per_atom": 84, "magnetic_order": "ferromagnetic", "kind_of_order_is_decided_in_this_method": false}, "notes_on_the_results": {"notes": ["With 2% less and more volume (steps of 0.02 in ln V), and the shape and atoms relaxed, in the same magnetic order, the pressure changes by +0.69 and −0.54 GPa, which is a bulk modulus of 30.7 GPa. Each 1% of volume changes a by 0.12% and c by 0.75%.", "The integral of the spin density's size, which is 0.34 μB per atom, changes by −0.73% when squeezed and by +0.67% when stretched, so d ln m/d ln V is 0.35. The net moment changes by −0.011 and +0.010 μB per formula unit.", "Its elastic constants didn't settle whether the structure is mechanically stable, and these results are for it with its symmetry kept.", "The remaining notes are on the crystal's structure and ground state.", "The magnetic order is undecided, since the lowest states are too close to rank with confidence.", "The ground state's bands, in r²SCAN+rVV10, touch or overlap only slightly, and that functional can close a real gap."]}, "run_times": {"this_property": ["r²SCAN+rVV10 relaxation in a fixed cell, 5 runs (9 atoms, 450 k-points, spin-polarised): from 19 s (1 step) to 73 s (4 steps) on 16 vCPUs (Intel Xeon), summing to 3.9 min."]}}